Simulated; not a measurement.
{"formula": "Ba2SnO2Se2", "space_group": "I4/mmm", "property": "elastic stiffness", "method": {"name": "r²SCAN, from the stresses under strains of about 1% with the atoms relaxed, at 0 K", "program": "dft", "known_error": "In our tests of r²SCAN on semiconductors and insulators without moments, the bulk modulus was typically 6% from the measured one (167 crystals), and the shear modulus 4%, mostly too high (57). The strained cells have tetrahedra with Blöchl's correction."}, "notes": ["The constants are the independent ones, in Voigt's notation, with x along a and y in the plane of a and b.", "The first three moduli are a polycrystal's, as Hill's means of Reuss's and Voigt's bounds, and they give the sound speeds and the Debye temperature. The hydrostatic bulk modulus is a single crystal's, in the limit of zero pressure. The minimum conductivity is Cahill's estimate of what vibrations alone would carry in the same solid fully disordered, at high temperature, and isn't the crystal's.", "An elastically stable crystal can still have unstable vibrations.", "The values leave out spin–orbit coupling.", "The remaining notes are on the crystal's structure and ground state.", "With spin–orbit coupling a gap in r²SCAN is usually too narrow, so it needn't be nearer the real one than the gap without."], "caution": "Some of these results are doubtful; see the notes after them.", "structure": {"cell": {"a": 4.44, "c": 16.037}, "sites": [["Ba", "4e", 0, 0, 0.3802], ["Sn", "2a", 0, 0, 0], ["O", "4c", 0, 0.5, 0], ["Se", "4e", 0, 0, 0.164]], "relaxed_in": "r²SCAN", "starting_structure": "a calculated one from the Alexandria database"}, "values": {"bulk_modulus_GPa": 55.0, "shear_modulus_GPa": 30.5, "young_modulus_GPa": 77.2, "poisson_ratio": 0.27, "elastically_stable": true, "elastic_constants_GPa": {"C11": 120, "C12": 68.9, "C13": 18.6, "C33": 76.2, "C44": 15.5, "C66": 82.5}, "density_g_per_cm3": 6.13, "hydrostatic_bulk_modulus_GPa": 51.3, "bulk_modulus_bounds_GPa": [51.3, 58.7], "shear_modulus_bounds_GPa": [24.3, 36.7], "universal_anisotropy_index": 2.7, "bulk_over_shear_modulus": 1.81, "young_moduli_along_x_y_z_GPa": [79.6, 79.6, 72.5], "linear_compressibilities_along_x_y_z_per_TPa": [4.2, 4.2, 11.1], "longitudinal_sound_speed_km_per_s": 3.95, "transverse_sound_speed_km_per_s": 2.23, "mean_sound_speed_km_per_s": 2.48, "debye_temperature_K": 261, "minimum_lattice_thermal_conductivity_W_per_m_K": 0.59}, "ground_state": {"method": "r²SCAN", "program": "dft", "energy_above_hull_meV_per_atom": 88, "magnetic_order": "none"}, "notes_on_the_results": {"notes": ["The crystal is so anisotropic that its polycrystal's shear modulus, and what follows from that, is only a rough guide.", "The remaining notes are on the crystal's structure and ground state.", "In r²SCAN, a gap as narrow as this crystal's is often half the real one, or less."]}, "run_times": {"this_property": ["r²SCAN relaxation in a fixed cell for the elastic constants, 5 runs (7 atoms, 15×15×15 k-mesh): from 13 s (1 step) to 51 s (4 steps) on 16 vCPUs (AMD EPYC), summing to 2.8 min.", "r²SCAN single point for the elastic constants (7 atoms, 15×15×15 k-mesh): 12 s on 16 vCPUs (AMD EPYC).", "Together these used 49 vCPU-minutes."]}}